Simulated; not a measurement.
{"material": "amorphous Ge₄₂Te₃₀S₂₈", "family": "selector and phase-change alloys", "design": {"base": "Ge", "second": "Te", "second_percent": 30, "third": "S", "third_percent": 28, "fourth": null, "fourth_percent": 0}, "nominal_atomic_percent": {"Ge": 42.0, "S": 28.0, "Te": 30.0}, "method": "One cell of this glass, which learned potentials quenched from the melt and DFT then relaxed. One cell's values scatter about the glass's. The melts were cooled under a load, which was chosen to bring six trial glasses near their measured densities. So fast a quench leaves more disorder than a real glass has, and the composition may really crystallise or unmix. VASP then calculated the cells in r²SCAN+rVV10 at one k-point, without spin. A cell counts as relaxed if no force is over 0.15 eV/Å. A learned potential proposes how the ions follow a strain or a field, and directions in which it slides are pinned. That can leave one cell's modulus a fifth too high. The moduli are Voigt's averages, an upper bound. Neighbours are counted within 0.4 Å of the sum of their covalent radii but not across four-membered rings, and their means are over the atoms. The mean bond length averages each kind of bond's median. The formation energy is from the elements' crystals and molecules, whose runs had their own cutoff and k-meshes, with no correction. The electrons' responses are plain r²SCAN's. The spectrum is of independent electrons on a finer mesh, with the empty bands raised by HSE06's shift. Tauc's line is fitted where α is 100,000 to 400,000 per cm. The index is at 1550 nm, from that spectrum alone. The index leaves out the defects' absorption, below the Tauc gap or under 0.25 eV in r²SCAN. A nearly gapless cell's index can be a fifth from the others'.", "check_against_measurements": {"summary": "Against measurements on chalcogenide films and glasses, this method's mean error, and its root-mean-square error in a change, were: density 3% low and 4% (32 cases, and 1 with no value); Young's modulus 14% low and 20% (32 cases); index 7% high and 11% (18 cases); dielectric constant κ 4% high and 24% (8 cases, and 2 with no value); Tauc gap 22% low and 29% (27 cases). Over amorphous materials of all sorts, they were 1% high and 2% for 50 bond lengths, and 1% high and 13% for 53 coordination numbers. Between like materials the Tauc gap did no better than predicting no change. There were too few cases to judge dielectric constant κ. No formation energy or thermal conductivity was compared.", "properties": {"density": {"bar": "met", "least_change_taken_as_resolved": "10%"}, "Young's modulus": {"bar": "missed, with an error in a change of 20%, against a bar of 13% and 44% for predicting no change", "least_change_taken_as_resolved": "22%"}, "refractive index": {"bar": "missed, with an error in a change of 11%, against a bar of 3.5% and 22% for predicting no change", "least_change_taken_as_resolved": "13%"}, "mean bond length": {"bar": "missed, with an error in a change of 2.7% among films, against a bar of 2% and 22% for predicting no change", "least_change_taken_as_resolved": "4%"}, "mean coordination number": {"bar": "missed, with an error in a change of 13% (15% among films), against a bar of 10% and 69% for predicting no change", "least_change_taken_as_resolved": "17%"}}, "failed": {"Tauc gap, between like materials": "an error in a change of 29%, against a bar of 9% and 24% for predicting no change"}}, "atoms_in_the_cell": {"Ge": 42, "S": 28, "Te": 30}, "density_g_per_cm3": 4.512, "youngs_modulus_gpa": 27.957, "mean_coordination": 2.82, "mean_bond_length_angstrom": 2.5, "formation_energy_ev_per_atom": -0.075, "static_dielectric_constant": 21.857, "refractive_index": 3.838, "tauc_gap_ev": 0.714, "bulk_modulus_gpa": 18.827, "shear_modulus_gpa": 11.16, "electronic_dielectric_constant": 11.622, "hse06_gap_between_levels_at_gamma_ev": 0.976, "failures": [], "structure_from_the_learned_potential": {"cubic_cell_side_angstrom": 14.133, "positions_angstrom": {"Ge": [[1.804, 13.416, 11.148], [4.039, 6.152, 7.569], [6.64, 3.354, 12.287], [11.352, 2.768, 7.764], [13.454, 12.792, 4.755], [2.774, 11.471, 2.952], [7.796, 2.798, 1.467], [0.973, 13.495, 0.576], [9.609, 1.732, 6.158], [9.134, 11.532, 13.724], [13.51, 10.359, 2.354], [12.015, 6.729, 13.002], [3.606, 9.313, 1.646], [6.007, 8.361, 9.4], [13.559, 7.293, 8.734], [1.109, 5.959, 13.981], [6.321, 11.613, 2.777], [0.231, 0.623, 8.272], [0.37, 1.653, 4.082], [1.804, 3.571, 8.824], [4.652, 11.405, 10.572], [8.484, 6.025, 5.218], [7.463, 9.19, 6.288], [12.434, 2.276, 2.641], [12.429, 3.137, 10.706], [14.117, 11.358, 9.071], [4.518, 4.285, 1.123], [13.622, 3.025, 13.074], [7.783, 6.08, 0.049], [11.788, 5.34, 5.558], [8.97, 12.298, 5.663], [6.228, 1.575, 5.029], [8.728, 0.289, 2.246], [10.831, 8.333, 6.71], [4.893, 10.333, 13.913], [5.628, 2.953, 8.107], [11.688, 11.17, 8.781], [10.754, 0.167, 10.724], [7.094, 10.483, 12.723], [10.469, 8.189, 0.288], [3.925, 4.426, 3.809], [5.315, 9.367, 5.103]], "S": [[0.311, 11.797, 11.255], [8.599, 3.857, 13.629], [6.581, 12.158, 11.329], [4.54, 6.691, 9.683], [3.521, 10.286, 12.107], [5.077, 12.296, 0.897], [5.399, 0.996, 7.032], [6.996, 13.957, 3.8], [3.596, 13.215, 9.832], [5.3, 4.596, 6.585], [12.217, 0.562, 7.788], [12.43, 12.269, 2.688], [10.174, 5.869, 7.042], [8.898, 8.418, 4.764], [7.955, 2.959, 5.129], [4.494, 2.195, 3.796], [1.934, 5.45, 7.587], [0.066, 4.429, 9.913], [10.12, 12.186, 9.945], [0.975, 12.767, 7.637], [0.653, 1.062, 10.442], [7.233, 7.503, 7.732], [12.831, 3.487, 6.126], [4.918, 10.181, 8.712], [8.095, 10.955, 7.388], [8.771, 14.053, 7.135], [2.513, 14.067, 13.141], [1.542, 2.039, 7.19]], "Te": [[6.008, 8.724, 2.656], [1.256, 9.273, 8.424], [9.266, 14.036, 13.113], [10.954, 5.365, 11.062], [2.102, 3.654, 13.225], [11.295, 10.34, 13.09], [12.94, 4.934, 0.719], [8.143, 1.256, 10.608], [4.015, 3.02, 10.144], [9.045, 11.524, 2.165], [8.024, 3.491, 8.911], [10.37, 5.169, 3.405], [0.261, 7.685, 12.239], [10.803, 0.585, 4.019], [12.163, 8.171, 2.396], [0.867, 10.873, 0.277], [0.871, 10.407, 4.515], [3.386, 7.758, 5.653], [2.262, 0.171, 2.662], [11.542, 11.238, 6.159], [13.329, 7.392, 5.885], [7.722, 8.383, 11.352], [6.88, 5.156, 2.48], [4.384, 11.781, 5.134], [1.273, 4.085, 3.612], [5.547, 1.899, 0.249], [12.87, 0.782, 0.288], [2.346, 6.96, 1.912], [11.294, 8.7, 9.494], [5.232, 5.808, 13.157]]}}, "structure_relaxed_by_dft": {"cubic_cell_side_angstrom": 14.198, "positions_angstrom": {"Ge": [[1.858, 13.494, 11.243], [4.11, 6.157, 7.57], [7.033, 3.671, 12.396], [11.503, 2.692, 7.919], [13.377, 12.797, 4.839], [2.705, 11.502, 2.762], [7.953, 3.036, 1.617], [0.827, 13.619, 0.485], [9.749, 1.723, 6.249], [9.011, 11.495, 13.961], [13.528, 10.347, 2.425], [12.047, 6.722, 12.909], [3.482, 9.304, 1.593], [6.076, 8.392, 9.397], [13.671, 7.316, 8.837], [1.132, 5.996, 14.008], [6.219, 11.362, 2.507], [0.333, 0.593, 8.344], [0.084, 2.405, 2.758], [1.848, 3.576, 8.773], [4.653, 11.393, 10.62], [8.636, 5.932, 5.199], [7.647, 9.148, 6.241], [11.778, 2.351, 2.106], [12.387, 3.176, 10.514], [14.176, 11.426, 9.155], [4.339, 4.188, 0.919], [13.745, 2.85, 12.901], [7.721, 6.383, 0.421], [11.943, 5.326, 5.744], [9.076, 12.378, 5.685], [6.305, 1.66, 5.097], [8.614, 0.318, 2.472], [10.77, 8.216, 7.01], [4.796, 10.231, 13.863], [5.7, 3.05, 8.139], [11.74, 11.224, 8.907], [10.667, 0.085, 10.991], [7.063, 10.372, 12.807], [10.566, 8.071, 0.335], [4.127, 4.5, 3.56], [5.496, 9.175, 5.032]], "S": [[0.258, 11.981, 11.344], [8.81, 4.293, 13.977], [6.57, 12.102, 11.454], [4.586, 6.734, 9.685], [3.404, 10.292, 12.095], [5.127, 12.285, 0.776], [5.444, 1.095, 7.082], [7.03, 13.989, 4.114], [3.634, 13.243, 9.911], [5.464, 4.686, 6.587], [12.357, 0.504, 7.978], [12.293, 12.149, 2.799], [10.308, 5.765, 7.225], [9.099, 8.364, 4.742], [8.099, 2.997, 5.242], [4.7, 2.228, 3.682], [2.005, 5.434, 7.503], [0.089, 4.402, 9.873], [10.13, 12.185, 10.118], [1.024, 12.789, 7.688], [0.8, 1.116, 10.496], [7.364, 7.525, 7.762], [12.976, 3.463, 6.329], [4.993, 10.229, 8.727], [8.042, 11.018, 7.302], [8.962, 14.098, 7.243], [2.541, 14.122, 13.266], [1.597, 1.994, 7.187]], "Te": [[6.003, 8.676, 2.458], [1.299, 9.313, 8.696], [9.084, 14.01, 13.34], [10.923, 5.375, 10.986], [2.263, 3.717, 13.319], [11.241, 10.392, 13.402], [12.998, 4.874, 0.473], [8.114, 1.431, 10.812], [4.049, 3.142, 10.145], [8.88, 11.546, 2.439], [8.086, 3.558, 8.991], [10.64, 5.113, 3.486], [0.268, 7.681, 12.232], [10.941, 0.599, 4.08], [12.379, 8.041, 2.35], [0.773, 10.965, 0.318], [0.932, 10.447, 4.522], [3.421, 7.897, 5.772], [1.848, 0.504, 2.611], [11.59, 11.18, 6.256], [13.268, 7.555, 6.006], [7.792, 8.342, 11.347], [6.919, 5.268, 2.816], [4.743, 11.671, 4.752], [1.117, 4.32, 3.932], [5.809, 2.06, 0.16], [12.705, 0.593, 14.169], [2.249, 7.011, 1.988], [11.491, 8.756, 9.761], [5.258, 6.042, 13.449]]}}, "run_times": ["melt and quench on a learned NEP in LAMMPS, and an anneal on PET-MAD-S 1.6, 6 runs (100 atoms): 1,074 to 1,217 s each on 4 vCPUs (AMD EPYC).", "r²SCAN+rVV10 relaxation in VASP, 6 runs (100 atoms): 361 to 3,372 s each on 16 vCPUs (AMD EPYC, Intel Xeon).", "r²SCAN response to a field in VASP, 3 runs (100 atoms): 2,629 to 3,681 s each on 16 vCPUs (AMD EPYC).", "r²SCAN+rVV10 force constants in VASP, 3 runs (100 atoms): 558 to 911 s each on 16 vCPUs (AMD EPYC, Intel Xeon).", "r²SCAN+rVV10 elastic constants in VASP, 6 runs (100 atoms): 747 to 1,100 s each on 16 vCPUs (AMD EPYC, Intel Xeon).", "HSE06 levels in VASP, 4 runs (100 atoms): 174 to 421 s each on 16 vCPUs (AMD EPYC).", "r²SCAN optical spectrum in VASP, 4 runs (100 atoms): 518 to 599 s each on 16 vCPUs (AMD EPYC).", "r²SCAN response to a field in VASP, with no result: 142 s on 16 vCPUs (AMD EPYC)."]}